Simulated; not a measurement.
{"formula": "Au12In5Si2", "space_group": "C2/m", "property": "Bader charges", "method": {"name": "r²SCAN, with Bader's analysis of the density", "program": "our DFT code", "known_error": "In our tests on over 100 crystals, our DFT code's and VASP's mean charges of an element differed by 0.01 e in the median, and by about 0.3 e at most, in perchlorates, where our DFT code's match a calculation with all the electrons."}, "notes": ["Sites are numbered by element in the order of the structure's list, and are given only where an element's atoms differ by 0.05 e or more.", "A Bader charge is not an oxidation state: in a salt it's usually smaller, and in an alloy it also counts how the atoms share the space.", "Our own script averages the atoms' charges, and gives any maximum of the density on a bond between two like atoms of a non-metal or metalloid to those atoms.", "Electrons between the atoms, as in an electride, count as an atom's unless the density has a maximum there.", "The values leave out spin–orbit coupling."], "structure": {"cell": {"a": 12.343, "b": 8.869, "c": 7.066, "beta": 106.77}, "sites": [["Au", "4i", 0.1223, 0, 0.5736], ["Au", "4i", 0.4924, 0, 0.6994], ["Au", "8j", 0.1218, 0.2272, 0.2623], ["Au", "8j", 0.1501, 0.2427, 0.8419], ["In", "2a", 0, 0, 0], ["In", "4i", 0.2847, 0, 0.3634], ["In", "4i", 0.3247, 0, 0.9053], ["Si", "4h", 0, 0.2397, 0.5]], "relaxed_in": "r²SCAN", "starting_structure": "a calculated one from the Alexandria database"}, "values": {"mean_charges_e": {"Au": -0.48, "In": 0.81, "Si": 0.85}, "charges_of_unlike_sites_e": {"Au1": -0.45, "Au2": -0.53, "Au3": -0.48, "Au4": -0.46, "In1": 0.75, "In2": 0.83, "In3": 0.83}, "mean_basin_volumes_Å3": {"Au": 21.5, "In": 17.8, "Si": 11.6}}, "ground_state": {"method": "r²SCAN", "program": "our DFT code", "energy_above_hull_meV_per_atom": 52, "magnetic_order": "none"}, "run_times": {"this_property": ["Our DFT code, r²SCAN single point with Bader charges (19 atoms, 288 k-points): 69 s on 16 vCPUs (Intel Xeon)."]}}